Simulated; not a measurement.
{"formula": "ZrMo2O8", "space_group": "P-3m1", "property": "quasiparticle band gap", "method": {"name": "G₀W₀ from r²SCAN, without phonons or spin–orbit coupling, but for the values that name the coupling", "program": "dft", "known_error": "In our tests on 47 oxides of early transition metals, G₀W₀ from r²SCAN was nearly always too wide: by 0.3 eV on average against ten band gaps, and by 1.2 against 37 edges of absorption. With Ti, V or Cr that is probably partly because our basis is incomplete."}, "notes": ["For the gap with spin–orbit coupling, each band edge is moved as the coupling moves it in r²SCAN.", "Excitons absorb light below this gap: by some tens of meV in a covalent semiconductor, by up to several tenths of an eV in an oxide, and by 1 to 4 eV where molecular ions or separate groups, such as NO₂⁻ or VO₄³⁻, hold them.", "The DFT code gives the quasiparticle levels, and our own scripts extrapolate them in plane waves and k-points and interpolate them onto a denser mesh of k-points.", "Coordinates of k are in the reciprocal axes of the conventional cell."], "caution": "The crystal's structure or ground state is in some doubt; see the notes after the results.", "structure": {"cell": {"a": 5.922, "c": 5.526}, "sites": [["Zr", "1a", 0, 0, 0], ["Mo", "2d", "1/3", "2/3", 0.3111], ["O", "2d", "1/3", "2/3", 0.6188], ["O", "6i", 0.1677, 0.8323, 0.2109]], "relaxed_in": "r²SCAN+rVV10", "starting_structure": "a calculated one from the Materials Project"}, "values": {"band_gap_eV": 5.33, "gap_type": "indirect", "valence_top_at": "near k = (0, 0.3, 0.15)", "conduction_bottom_at": "Γ", "least_direct_gap_eV": 5.4, "least_direct_gap_at": "Γ", "numerical_error_eV": 0.07, "quasiparticle_weight_at_valence_top": 0.74, "quasiparticle_weight_at_conduction_bottom": 0.79, "gap_between_the_same_states_in_r²SCAN_eV": 3.61, "gap_between_the_same_states_with_bare_exchange_eV": 13.6, "band_gap_with_spin_orbit_eV": 5.29, "gap_type_with_spin_orbit": "indirect, but nearly direct", "least_direct_gap_with_spin_orbit_eV": 5.35}, "ground_state": {"method": "r²SCAN+rVV10", "program": "dft", "energy_above_hull_meV_per_atom": 33, "band_gap_eV": 3.61, "magnetic_order": "none"}, "notes_on_the_results": {"notes": ["G₀W₀ starts from r²SCAN without rVV10, whose gap on this structure is 3.61 eV.", "On 48 k-points, with the screening and the empty bands cut off at 100 eV, G₀W₀'s gap is an unconverged 5.15 eV. Extrapolating the mesh, from 18 and 48 points, changes that by 0.00 eV. Extrapolating the basis, by runs with harder PAW files and cutoffs of up to 260 eV on a coarser mesh, and by a remainder that is fitted to higher cutoffs in small cells, changes it by +0.19 eV. An edge lies between the mesh's points, where the correction is interpolated. The numerical error is about ±0.07 eV, mostly from the basis.", "The remaining notes are on the crystal's structure and ground state.", "The crystal lies 33 meV per atom above another structure of this formula, a measured one (COD 1540280) in space group C2/c."]}, "run_times": {"this_property": ["G₀W₀@r²SCAN quasiparticle energies with their ground state, 5 runs (11 atoms): from 11 s (2×2×2 k-mesh, 425 bands, 100 eV screening cutoff) to 45 s (48 k-points, 425 bands, 100 eV screening cutoff) on 4 vCPUs (AMD EPYC), summing to 2.3 min.", "G₀W₀@r²SCAN quasiparticle energies with their ground state (11 atoms, 2×2×2 k-mesh, 1,642 bands, 260 eV screening cutoff): 31 s on 16 vCPUs (AMD EPYC).", "r²SCAN+rVV10 single point with band energies, 2 runs (11 atoms, 4×4×4 k-mesh): 6 s (bands at 2 k-points) and 7 s (bands at 8 k-points) on 4 vCPUs (AMD EPYC).", "r²SCAN single point, 2 runs (11 atoms): 7 s (4×4×4 k-mesh) and 12 s (336 k-points) on 4 vCPUs (AMD EPYC).", "r²SCAN single point with band energies, 3 runs (11 atoms, 4×4×4 k-mesh): from 7 s (bands at 1 k-point) to 10 s (bands at 15 k-points) on 4 vCPUs (AMD EPYC), summing to 26 s.", "r²SCAN+SOC single point with band energies (11 atoms, 4×4×4 k-mesh, with a search for the band edges over many further k-points): 7 s on 16 vCPUs (AMD EPYC).", "Together these used 23 vCPU-minutes."]}}